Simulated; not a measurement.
{"film": "amorphous Sn–Zn oxide (Sn:Zn = 2:1)", "atoms_in_a_cell": {"Sn": 38, "Zn": 19, "O": 95}, "method": "Plane-wave PAW calculations in our DFT code, on periodic amorphous cells of 52 to 72 metal atoms, which a learned potential quenched and r²SCAN relaxed. The other methods are single points there, and the nuclei are at rest. DD-PBE0 has 1/ε∞ of exact exchange, and HISS is a double range-separated hybrid. DD-RSH-CAM has Thomas and Fermi's range here, counting any filled outer d shells, which isn't fitted to ε(q) as the published method's is. In the gaps that share is 0.261 and that range 1.28 Å⁻¹, while for ε∞ DD-PBE0's share is 1.11 over r²SCAN's ε∞ of the cell. The structures are from the one k-point (¼, ¼, ¼), and the levels and masses from a 2×2×2 mesh that includes Γ. Permittivities are by perturbation theory, with the field on a shifted 2×2×2 mesh in r²SCAN, and at that one k-point in DD-PBE0, which lowered a hybrid's ε∞ by 1% in a cell of InGaZnO₄. The middle of the smooth cutoff is at 540 eV, or 510 in the hybrids and 570 in TASK, and the ageing's trials were at 330.", "film's_making": "The film is modelled by 6 cubic and periodic cells of 152 atoms, with no surface and no hydrogen of their own. They're fully oxidised (Sn at +4, Zn at +2), so no cation dopes them, and they have no carriers. A learned potential cooled each from a melt, at 30 K/ps from 1,900 to 700 K, at no pressure. Its cations began mixed at random, and cells so small can't show whether they would separate. r²SCAN relaxed the cells to zero pressure, though a cube keeps a shear stress, mostly of 1 to 2 GPa, and aged them: it put a vacancy (neutral, and +2) or a proton at each O, or a hydride beside each metal atom, relaxed, undid that and relaxed again, and kept forms that were over 0.04 eV lower with no O–O or metal–metal bond. A wider search can still find lower ones. A sputtered or ALD film isn't made so, and its structure may differ.", "definitions": "The gap is from the highest filled level to the lowest empty one. The former is a localised tail state, so it isn't a Tauc gap. An edge's zero is the electrostatic potential within 0.5 Å of the O nuclei, less the free atom's, as a mean. It depends on the PAW datasets, so only changes between films in one method mean anything. Those aren't band offsets, since the zero moves with O's neighbours, as a core level does. The mass is the mean of three at the conduction band's minimum, with no carriers. The ions' part is harmonic and at fixed strain, and one soft mode can raise it greatly, so a film's is its cells' median. A metal atom is bonded to each O within 2.6 Å for Sn and 2.5 Å for Zn. The number of atoms that a state is spread over is the inverse of the sum of their shares' squares. Bragg strength is the mean of the three largest |⟨exp(ik·r)⟩|², and crystal-like atoms are counted by Steinhardt's q₆, each for the more ordered of the cations and the anions. A cell that passed 0.35 or 25% was dropped.", "known_errors": "The following tests are of the same methods in amorphous In–Ga–Zn oxides, and not in this film. In one cell of InGaZnO₄, Γ alone gave gaps within 0.05 eV (1.1%) of this mesh's in r²SCAN, TASK, HSE06, PBE0, DD-RSH-CAM and G₀W₀, and finer meshes raised r²SCAN's ε∞ by 0.4%. G₀W₀'s gap there, at Γ, was 21% wider from HSE06 than from r²SCAN. Before any ageing, eight cells of InGaZnO₄ that were three times as large had mean gaps at Γ 11 ± 4% narrower in r²SCAN and 7 ± 2% in HSE06 than eight of 168 atoms (with standard errors). So the gap isn't converged in size, probably since a larger cell holds a deeper tail state. In r²SCAN those cells were 1.3 ± 0.8% denser, and their mean bonds 0.1 to 0.2% longer. For ten cells drawn at random across the films, r²SCAN in VASP (at 600 eV, with its own PAW datasets) gave gaps at Γ 1.2 to 2.7% narrower than our DFT code's, and pressures of 0.8 to 1.1 GPa, which our DFT code's stiffnesses turn into 0.8 to 1.2% more volume. With harder datasets, at 750 eV and Γ alone, one of them had −0.6 GPa.", "lab_check": "Measured amorphous oxides with Sn, Si or Mg were compared with the nearest of our films, or with a mean of two. Films with W, Al, Hf or any other added cation weren't checked, nor were any masses, edges or permittivities. Four densities, of In–Si and In–Sn oxides, were 7.2% off in r²SCAN (root mean square), and their changes by 60% of the measured ones, which misses our bars of 5 and 50%. In–Si's three were 5 to 9% too high and In–Sn's 4% too low, but they were measured in different ways. With no bar set, ours were 16 and 21% denser than an ALD Sn–Zn oxide and SnO₂ from solution. The peaks of nine In–O, Sn–O and Zn–O bond lengths were 0.8% off (root mean square), within our bar of 2%. Against six measured gaps of oxides with Sn or Mg, HSE06's were 17 to 45% too narrow (31% on average), which misses our bar of 15%, r²SCAN's 63% and TASK's 36%, while DD-RSH-CAM's were on average 18% too wide. HISS's and DD-PBE0's were 12 and 15% off, either way (root mean squares). No method gave the changes from film to film better than guessing none, though the papers' ways of reading a gap differ by about as much as their films do. A measured gap is an extrapolated onset, which leaves out the tail states that set these.", "cell": 6, "structure_in_r²SCAN": {"cube's_side_Å": 12.3773, "positions_Å": ["Sn 7.535 9.520 0.166", "Sn 3.587 7.610 5.923", "Sn 9.338 11.276 9.662", "Sn 4.509 4.605 5.052", "Sn 0.075 6.717 9.535", "Sn 2.049 8.038 2.997", "Sn 3.152 0.127 12.026", "Sn 6.504 6.786 7.369", "Sn 10.596 3.583 1.078", "Sn 8.957 6.574 1.125", "Sn 6.960 6.863 4.072", "Sn 0.753 11.845 5.633", "Sn 10.352 9.518 2.551", "Sn 2.526 4.559 8.562", "Sn 4.343 3.838 11.886", "Sn 1.171 10.480 1.061", "Sn 8.908 0.207 0.309", "Sn 7.509 0.457 7.463", "Sn 4.731 5.798 1.730", "Sn 1.864 0.809 8.510", "Sn 1.211 2.928 5.672", "Sn 4.540 2.144 7.262", "Sn 10.772 1.552 7.465", "Sn 8.031 3.179 11.731", "Sn 11.742 8.141 5.619", "Sn 1.772 4.555 2.420", "Sn 7.313 10.657 3.071", "Sn 3.690 11.707 3.361", "Sn 11.515 0.233 2.707", "Sn 6.459 1.460 4.550", "Sn 3.260 8.249 8.978", "Sn 1.111 2.143 0.660", "Sn 12.186 12.353 10.755", "Sn 4.615 9.910 11.308", "Sn 8.283 9.243 5.867", "Sn 0.327 9.816 8.204", "Sn 6.724 9.527 8.920", "Sn 9.735 2.781 4.511", "Zn 6.191 3.863 9.141", "Zn 4.849 8.835 2.371", "Zn 6.117 0.817 10.288", "Zn 7.094 3.843 2.346", "Zn 7.697 3.816 6.318", "Zn 3.472 11.010 6.978", "Zn 1.079 5.763 5.425", "Zn 10.878 9.256 11.600", "Zn 10.240 5.767 4.125", "Zn 1.468 4.922 11.555", "Zn 6.732 6.408 10.968", "Zn 4.098 2.113 2.150", "Zn 11.533 3.203 10.098", "Zn 12.147 6.933 0.923", "Zn 2.446 7.637 12.222", "Zn 9.987 7.978 8.484", "Zn 10.945 4.748 6.960", "Zn 9.536 11.976 5.199", "Zn 9.106 4.859 9.040", "O 1.333 1.209 6.535", "O 8.337 9.191 1.987", "O 10.424 3.988 3.054", "O 8.250 11.197 6.464", "O 6.060 7.219 2.311", "O 5.226 3.528 1.439", "O 0.418 4.072 0.774", "O 0.678 0.501 3.927", "O 0.920 4.187 4.214", "O 7.754 1.183 11.289", "O 10.663 5.636 0.871", "O 12.226 1.206 8.891", "O 1.293 0.125 0.741", "O 2.992 5.716 5.919", "O 6.291 1.890 8.501", "O 9.327 4.464 5.532", "O 7.960 7.030 5.862", "O 5.859 2.923 10.976", "O 2.791 11.482 5.150", "O 10.204 0.249 11.042", "O 3.474 7.473 1.557", "O 3.801 8.195 4.056", "O 7.046 8.955 4.304", "O 7.388 11.461 1.092", "O 9.314 10.309 4.138", "O 4.513 7.142 7.795", "O 5.301 10.575 3.245", "O 8.071 4.651 0.877", "O 8.605 1.857 6.267", "O 9.131 10.400 11.568", "O 6.122 4.990 3.635", "O 10.144 0.955 3.923", "O 7.585 12.336 4.001", "O 9.309 0.536 8.459", "O 7.784 2.711 3.732", "O 5.883 3.194 5.747", "O 6.603 8.925 7.036", "O 3.771 0.335 7.854", "O 11.397 10.931 9.311", "O 5.390 5.631 12.165", "O 2.039 6.546 8.757", "O 8.928 2.151 1.026", "O 10.080 11.649 1.647", "O 7.729 4.650 10.357", "O 6.884 7.409 9.265", "O 0.113 1.916 11.332", "O 2.186 2.589 2.311", "O 11.193 12.329 6.314", "O 10.523 6.040 8.525", "O 3.132 4.607 10.495", "O 12.276 7.919 7.682", "O 11.513 6.101 5.585", "O 4.810 12.004 11.084", "O 10.526 8.256 0.942", "O 10.081 3.516 11.471", "O 2.856 10.481 12.190", "O 5.549 9.429 0.665", "O 7.159 11.616 9.086", "O 7.923 7.514 12.124", "O 0.454 4.678 9.813", "O 11.679 1.859 1.587", "O 12.198 10.666 11.945", "O 1.543 9.101 9.579", "O 3.806 8.061 10.936", "O 0.953 6.350 2.498", "O 10.020 8.669 6.590", "O 2.981 4.908 0.743", "O 1.466 11.374 7.646", "O 11.039 8.066 3.742", "O 1.347 7.739 4.932", "O 3.851 0.236 1.559", "O 7.317 4.965 7.806", "O 0.823 6.765 11.546", "O 2.975 9.122 7.056", "O 4.665 1.175 3.780", "O 3.562 5.091 3.306", "O 1.038 4.342 7.100", "O 1.051 8.514 1.218", "O 5.441 6.480 5.551", "O 4.558 4.161 7.955", "O 10.368 3.320 8.414", "O 11.116 8.097 10.118", "O 1.841 12.351 10.355", "O 2.472 10.182 2.635", "O 12.116 10.607 2.631", "O 2.761 2.547 8.592", "O 6.584 9.739 10.847", "O 3.322 2.971 5.677", "O 0.066 9.991 6.071", "O 3.020 2.163 12.064", "O 5.869 0.616 6.273", "O 8.715 6.460 3.096", "O 4.646 9.818 9.158", "O 11.436 2.784 5.889", "O 8.785 9.511 8.874"], "greatest_shear_stress_from_being_held_cubic_GPa": 1.6}, "network_in_r²SCAN": {"percent_of_atoms_by_their_number_of_bonds": {"Sn": {"5": 16, "6": 79, "7": 5}, "Zn": {"4": 42, "5": 58}, "O": {"2": 2, "3": 68, "4": 29}}, "bonds'_quartiles_Å": {"Sn–O": [2.025, 2.067, 2.132], "Zn–O": [1.966, 2.016, 2.091]}, "percent_of_linked_polyhedra_that_share": {"a corner": 71, "an edge": 28, "a face": 1}, "radius_of_a_cell's_widest_void_to_the_nuclei_Å": 2.5, "Bragg_strength": 0.19, "percent_of_crystal-like_atoms": 3, "mean_Bader_charges_e": {"Sn": 2.55, "Zn": 1.35, "O": -1.29}}, "edge_states_in_HSE06": {"highest_filled": {"atoms_that_it_is_spread_over": 14, "percent_on": {"Sn": 2, "Zn": 16, "O": 82}}, "lowest_empty": {"atoms_that_it_is_spread_over": 138, "percent_on": {"Sn": 34, "Zn": 11, "O": 54}}}, "warnings_on_these_values": ["permittivities: soft_polar_mode", "DD-PBE0's ε∞: coarse_field_mesh"], "values": {"gap, in eV": {"r²SCAN": 1.19, "TASK": 1.98, "HSE06": 2.28, "HISS": 3.2, "DD-PBE0": 3.09, "DD-RSH-CAM": 3.94}, "valence edge against a reference at the O atoms, in eV": {"r²SCAN": -10.07, "TASK": -10.53, "HSE06": -10.91, "HISS": -11.89, "DD-PBE0": -11.4, "DD-RSH-CAM": -12.24}, "conduction edge against a reference at the O atoms, in eV": {"r²SCAN": -8.89, "TASK": -8.55, "HSE06": -8.62, "HISS": -8.7, "DD-PBE0": -8.31, "DD-RSH-CAM": -8.3}, "electron's effective mass, in m₀": {"r²SCAN": 0.224, "TASK": 0.272, "HSE06": 0.243}, "optical permittivity ε∞": {"r²SCAN": 4.28, "DD-PBE0": 3.86}, "ions' part of the static permittivity": {"r²SCAN": 11.2}, "density, in g/cm³": {"r²SCAN": 6.37}, "mean Sn–O bond, in Å": {"r²SCAN": 2.09}, "mean Zn–O bond, in Å": {"r²SCAN": 2.047}, "mean number of bonds of Sn": {"r²SCAN": 5.89}, "mean number of bonds of Zn": {"r²SCAN": 4.58}, "mean number of bonds of O": {"r²SCAN": 3.27}}, "ageing_in_r²SCAN": {"trials": 1084, "distinct_lower_forms_found,_summed_over_their_rounds": 5, "lower_forms_taken": 3, "each_cell's_fall_in_energy_eV": [0.85], "like_trials_afterwards_at_random_sites": 24, "falls_of_over_0.04_eV_in_those": []}, "note_on_the_runs": "A run of the ageing, or of its test, holds up to about 50 relaxations, of which only the longest gives the steps and atoms below. A figure in a warning there is one run's.", "run_times": ["anneals by molecular dynamics, and relaxations with a learned potential, and not DFT, 3 runs (152 atoms): 97 to 823 s each on one shared H100.", "r²SCAN relaxation of the atoms and the volume, in our DFT code, 4 runs (152 atoms): 47 to 132 s each on 16 vCPUs (AMD EPYC, Intel Xeon).", "rough r²SCAN relaxations that age the cell, in our DFT code, 362 runs (151 to 153 atoms): 164 to 1,709 s each on 8 vCPUs (AMD EPYC, Intel Xeon).", "r²SCAN relaxations of the ageing's lower forms, in our DFT code, 3 runs (152 atoms): 60 to 100 s each on 16 vCPUs (AMD EPYC).", "permittivities by perturbation theory, in r²SCAN and then DD-PBE0, in our DFT code (152 atoms): 68 s on one H100.", "single points in r²SCAN, TASK, HSE06, HISS, DD-PBE0, DD-RSH-CAM, with the search for lower states, in our DFT code (152 atoms): 150 s on one H100.", "effective masses by perturbation theory, in r²SCAN, TASK and HSE06, in our DFT code (152 atoms): 20 s on one H100.", "r²SCAN relaxations that test the cell's ageing, in our DFT code (151 atoms): 1,337 s on 16 vCPUs (AMD EPYC)."]}